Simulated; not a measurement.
{"material": "amorphous LaPO₄ on GaN", "family": "amorphous insulators on GaN and silicon carbide", "design": {"channel": "GaN", "host": "P", "guest": "La", "share": 0.5, "nitrogen": 0}, "what": "one periodic stack of amorphous LaPO₄ and GaN(0001), with two interfaces", "formula": "Ga120La18H18N120O81P18", "method": "Quenched from the melt with the learned potential PET-MAD, and partly relaxed in r²SCAN with the channel's inner planes held. The barriers use this stack's line-up, HSE06 edges for the channel, and dielectric-dependent PBE0 edges for the vibrating glass. The channel is two mirrored halves, whose backs are capped with hydrogen and face each other across a gap.", "check_against_measurements": {"summary": "Barriers for holes were compared with 18 photoemission values from three groups, mostly of simple oxides on GaN. A change of insulator within one group's values was 0.63 eV off, against 1.03 eV for predicting no change, but among the metal oxides alone it was hardly better than predicting no change. Barriers for electrons failed the same check (1.6 eV off, no better than no change), and oxynitrides, the interface's own dipole and the other properties are unchecked.", "properties": {"barrier for holes": {"bar": "missed, with an error in a change of 0.63 eV, where 0.5 was allowed and predicting no change gives 1.03", "least_change_taken_as_resolved": "0.65 eV"}}, "failed": {"barrier for electrons": "an error in a change of 1.63 eV, against a bar of 0.50 and 1.60 for predicting no change"}}, "known_limit": "Against 12 measured cases on GaN and SiC, ten of this method's conduction edges were within about 0.8 eV, as often high as low. MgO's was about 3 eV too low, and that of an oxide of Al and Ti 1.5 eV too high. So a change in the barrier for electrons between insulators was no better than predicting none.", "caveats": ["By our own rule, a cell is partly crystallised if its cations' strongest Bragg peak is over half a perfect crystal's. Glassy ones have 0.15 to 0.4 of it, and some lie between.", "The hybrid's gaps of these glasses can miss those of real films by about 2 eV either way. Silica's is 9.9 eV against a measured 8.9 (Afanas'ev and Stesmans, 2000), and MgO's barriers on GaN are 2.3 eV for holes and 0.1 for electrons, against a measured 1.2 and 2.8 (Supardan and colleagues, 2019)."], "against_photoemission": "This very pair wasn't compared. In the check's La₂O₃ on GaN, the barrier for holes is 0.97 eV below one group's measured value. This design may miss by another amount.", "quench_ps": 13.8, "partly_crystallised": false, "strongest_bragg_peak_of_the_cations": 0.268, "barriers_ev": {"electrons": 2.471, "holes": 1.87}, "r2scan_gap_at_one_k_point_ev": 2.375, "largest_force_left_ev_angstrom": 0.092, "structure_from_learned_potential": {"lattice_angstrom": [[9.567, 5.524, 0.0], [-9.567, 5.524, 0.0], [0.0, 0.0, 47.731]], "sites_fractional": [["Ga", 1.0, 0.4987, 0.5866], ["Ga", 0.1902, 0.8553, 0.5919], ["Ga", 0.0115, 0.9952, 0.5916], ["Ga", 0.1638, 0.3344, 0.5852], ["Ga", 0.3312, 0.6873, 0.5924], ["Ga", 0.3212, 0.1587, 0.5905], ["Ga", 0.4942, 0.4988, 0.5861], ["Ga", 0.6699, 0.831, 0.5841], ["Ga", 0.4839, 0.9839, 0.5872], ["Ga", 0.6547, 0.3269, 0.5884], ["Ga", 0.8328, 0.6631, 0.5801], ["Ga", 0.8264, 0.1531, 0.5886], ["N", 0.1603, 0.6678, 0.5753], ["N", 0.3405, 0.0135, 0.5718], ["N", 0.1633, 0.1695, 0.5747], ["N", 0.3309, 0.5077, 0.5756], ["N", 0.5046, 0.8295, 0.5733], ["N", 0.4924, 0.3306, 0.5745], ["N", 0.6646, 0.6608, 0.5731], ["N", 0.8406, 0.997, 0.5741], ["N", 0.6604, 0.1602, 0.5773], ["N", 0.8277, 0.4914, 0.5757], ["N", 1.0, 0.8272, 0.5749], ["N", 0.99, 0.3265, 0.5747], ["Ga", 0.1675, 0.6687, 0.5346], ["Ga", 0.3337, 0.0018, 0.5328], ["Ga", 0.1668, 0.1663, 0.5339], ["Ga", 0.333, 0.5024, 0.5342], ["Ga", 0.4991, 0.8322, 0.5331], ["Ga", 0.4975, 0.3313, 0.5339], ["Ga", 0.665, 0.6658, 0.5319], ["Ga", 0.8359, 0.0005, 0.5336], ["Ga", 0.6651, 0.1648, 0.5345], ["Ga", 0.8329, 0.4971, 0.5328], ["Ga", 0.0033, 0.8357, 0.5337], ["Ga", 0.9983, 0.3317, 0.5334], ["N", 0.0, 0.5, 0.52], ["N", 0.1667, 0.8333, 0.52], ["N", 0.0, 0.0, 0.52], ["N", 0.1667, 0.3333, 0.52], ["N", 0.3333, 0.6667, 0.52], ["N", 0.3333, 0.1667, 0.52], ["N", 0.5, 0.5, 0.52], ["N", 0.6667, 0.8333, 0.52], ["N", 0.5, 0.0, 0.52], ["N", 0.6667, 0.3333, 0.52], ["N", 0.8333, 0.6667, 0.52], ["N", 0.8333, 0.1667, 0.52], ["Ga", 0.0, 0.5, 0.479], ["Ga", 0.1667, 0.8333, 0.479], ["Ga", 0.0, 0.0, 0.479], ["Ga", 0.1667, 0.3333, 0.479], ["Ga", 0.3333, 0.6667, 0.479], ["Ga", 0.3333, 0.1667, 0.479], ["Ga", 0.5, 0.5, 0.479], ["Ga", 0.6667, 0.8333, 0.479], ["Ga", 0.5, 0.0, 0.479], ["Ga", 0.6667, 0.3333, 0.479], ["Ga", 0.8333, 0.6667, 0.479], ["Ga", 0.8333, 0.1667, 0.479], ["N", 0.1667, 0.6667, 0.4656], ["N", 0.3333, 1.0, 0.4656], ["N", 0.1667, 0.1667, 0.4656], ["N", 0.3333, 0.5, 0.4656], ["N", 0.5, 0.8333, 0.4656], ["N", 0.5, 0.3333, 0.4656], ["N", 0.6667, 0.6667, 0.4656], ["N", 0.8333, 1.0, 0.4656], ["N", 0.6667, 0.1667, 0.4656], ["N", 0.8333, 0.5, 0.4656], ["N", 0.0, 0.8333, 0.4656], ["N", 1.0, 0.3333, 0.4656], ["Ga", 0.1667, 0.6667, 0.4246], ["Ga", 0.3333, 1.0, 0.4246], ["Ga", 0.1667, 0.1667, 0.4246], ["Ga", 0.3333, 0.5, 0.4246], ["Ga", 0.5, 0.8333, 0.4246], ["Ga", 0.5, 0.3333, 0.4246], ["Ga", 0.6667, 0.6667, 0.4246], ["Ga", 0.8333, 1.0, 0.4246], ["Ga", 0.6667, 0.1667, 0.4246], ["Ga", 0.8333, 0.5, 0.4246], ["Ga", 0.0, 0.8333, 0.4246], ["Ga", 1.0, 0.3333, 0.4246], ["N", 0.0, 0.5, 0.4112], ["N", 0.1667, 0.8333, 0.4112], ["N", 0.0, 0.0, 0.4112], ["N", 0.1667, 0.3333, 0.4112], ["N", 0.3333, 0.6667, 0.4112], ["N", 0.3333, 0.1667, 0.4112], ["N", 0.5, 0.5, 0.4112], ["N", 0.6667, 0.8333, 0.4112], ["N", 0.5, 0.0, 0.4112], ["N", 0.6667, 0.3333, 0.4112], ["N", 0.8333, 0.6667, 0.4112], ["N", 0.8333, 0.1667, 0.4112], ["Ga", 0.0, 0.5, 0.3702], ["Ga", 0.1667, 0.8333, 0.3702], ["Ga", 0.0, 0.0, 0.3702], ["Ga", 0.1667, 0.3333, 0.3702], ["Ga", 0.3333, 0.6667, 0.3702], ["Ga", 0.3333, 0.1667, 0.3702], ["Ga", 0.5, 0.5, 0.3702], ["Ga", 0.6667, 0.8333, 0.3702], ["Ga", 0.5, 0.0, 0.3702], ["Ga", 0.6667, 0.3333, 0.3702], ["Ga", 0.8333, 0.6667, 0.3702], ["Ga", 0.8333, 0.1667, 0.3702], ["N", 0.1667, 0.6667, 0.3568], ["N", 0.3333, 1.0, 0.3568], ["N", 0.1667, 0.1667, 0.3568], ["N", 0.3333, 0.5, 0.3568], ["N", 0.5, 0.8333, 0.3568], ["N", 0.5, 0.3333, 0.3568], ["N", 0.6667, 0.6667, 0.3568], ["N", 0.8333, 1.0, 0.3568], ["N", 0.6667, 0.1667, 0.3568], ["N", 0.8333, 0.5, 0.3568], ["N", 0.0, 0.8333, 0.3568], ["N", 1.0, 0.3333, 0.3568], ["H", 0.3333, 1.0, 0.3354], ["H", 0.1667, 0.1667, 0.3354], ["H", 0.3333, 0.5, 0.3354], ["H", 0.5, 0.8333, 0.3354], ["H", 0.6667, 0.6667, 0.3354], ["H", 0.6667, 0.1667, 0.3354], ["H", 0.8333, 0.5, 0.3354], ["H", 0.0, 0.8333, 0.3354], ["H", 1.0, 0.3333, 0.3354], ["Ga", 0.0177, 0.504, 0.0019], ["Ga", 0.1621, 0.8377, 0.002], ["Ga", 0.9885, 0.0002, 0.998], ["Ga", 0.166, 0.33, 0.9968], ["Ga", 0.3093, 0.6487, 0.0007], ["Ga", 0.3336, 0.1638, 0.9983], ["Ga", 0.4924, 0.4932, 0.0013], ["Ga", 0.6593, 0.8233, 0.9992], ["Ga", 0.5054, 0.9927, 0.0011], ["Ga", 0.6652, 0.3304, 0.9993], ["Ga", 0.839, 0.6645, 0.0006], ["Ga", 0.8359, 0.1736, 0.9993], ["N", 0.1643, 0.6782, 0.0165], ["N", 0.3363, 0.998, 0.0124], ["N", 0.1641, 0.1614, 0.0118], ["N", 0.3265, 0.4933, 0.0139], ["N", 0.4886, 0.8164, 0.0127], ["N", 0.499, 0.3287, 0.0132], ["N", 0.6686, 0.66, 0.0126], ["N", 0.8226, 0.9981, 0.0127], ["N", 0.6665, 0.1668, 0.0133], ["N", 0.8392, 0.4964, 0.0115], ["N", 0.9953, 0.8367, 0.0131], ["N", 0.0029, 0.331, 0.0141], ["Ga", 0.167, 0.6684, 0.0561], ["Ga", 0.3341, 0.0003, 0.0541], ["Ga", 0.1664, 0.1665, 0.0531], ["Ga", 0.3315, 0.4985, 0.0545], ["Ga", 0.4984, 0.8304, 0.0541], ["Ga", 0.4995, 0.332, 0.0542], ["Ga", 0.6669, 0.6661, 0.0542], ["Ga", 0.8322, 0.0001, 0.0538], ["Ga", 0.6675, 0.1672, 0.0543], ["Ga", 0.8342, 0.4991, 0.054], ["Ga", 0.9994, 0.8346, 0.0545], ["Ga", 0.0009, 0.3322, 0.0545], ["N", 0.0, 0.5, 0.0678], ["N", 0.1667, 0.8333, 0.0678], ["N", 0.0, 0.0, 0.0678], ["N", 0.1667, 0.3333, 0.0678], ["N", 0.3333, 0.6667, 0.0678], ["N", 0.3333, 0.1667, 0.0678], ["N", 0.5, 0.5, 0.0678], ["N", 0.6667, 0.8333, 0.0678], ["N", 0.5, 0.0, 0.0678], ["N", 0.6667, 0.3333, 0.0678], ["N", 0.8333, 0.6667, 0.0678], ["N", 0.8333, 0.1667, 0.0678], ["Ga", 0.0, 0.5, 0.1088], ["Ga", 0.1667, 0.8333, 0.1088], ["Ga", 0.0, 0.0, 0.1088], ["Ga", 0.1667, 0.3333, 0.1088], ["Ga", 0.3333, 0.6667, 0.1088], ["Ga", 0.3333, 0.1667, 0.1088], ["Ga", 0.5, 0.5, 0.1088], ["Ga", 0.6667, 0.8333, 0.1088], ["Ga", 0.5, 0.0, 0.1088], ["Ga", 0.6667, 0.3333, 0.1088], ["Ga", 0.8333, 0.6667, 0.1088], ["Ga", 0.8333, 0.1667, 0.1088], ["N", 0.1667, 0.6667, 0.1222], ["N", 0.3333, 1.0, 0.1222], ["N", 0.1667, 0.1667, 0.1222], ["N", 0.3333, 0.5, 0.1222], ["N", 0.5, 0.8333, 0.1222], ["N", 0.5, 0.3333, 0.1222], ["N", 0.6667, 0.6667, 0.1222], ["N", 0.8333, 1.0, 0.1222], ["N", 0.6667, 0.1667, 0.1222], ["N", 0.8333, 0.5, 0.1222], ["N", 0.0, 0.8333, 0.1222], ["N", 1.0, 0.3333, 0.1222], ["Ga", 0.1667, 0.6667, 0.1632], ["Ga", 0.3333, 1.0, 0.1632], ["Ga", 0.1667, 0.1667, 0.1632], ["Ga", 0.3333, 0.5, 0.1632], ["Ga", 0.5, 0.8333, 0.1632], ["Ga", 0.5, 0.3333, 0.1632], ["Ga", 0.6667, 0.6667, 0.1632], ["Ga", 0.8333, 1.0, 0.1632], ["Ga", 0.6667, 0.1667, 0.1632], ["Ga", 0.8333, 0.5, 0.1632], ["Ga", 0.0, 0.8333, 0.1632], ["Ga", 1.0, 0.3333, 0.1632], ["N", 0.0, 0.5, 0.1766], ["N", 0.1667, 0.8333, 0.1766], ["N", 0.0, 0.0, 0.1766], ["N", 0.1667, 0.3333, 0.1766], ["N", 0.3333, 0.6667, 0.1766], ["N", 0.3333, 0.1667, 0.1766], ["N", 0.5, 0.5, 0.1766], ["N", 0.6667, 0.8333, 0.1766], ["N", 0.5, 0.0, 0.1766], ["N", 0.6667, 0.3333, 0.1766], ["N", 0.8333, 0.6667, 0.1766], ["N", 0.8333, 0.1667, 0.1766], ["Ga", 0.0, 0.5, 0.2176], ["Ga", 0.1667, 0.8333, 0.2176], ["Ga", 0.0, 0.0, 0.2176], ["Ga", 0.1667, 0.3333, 0.2176], ["Ga", 0.3333, 0.6667, 0.2176], ["Ga", 0.3333, 0.1667, 0.2176], ["Ga", 0.5, 0.5, 0.2176], ["Ga", 0.6667, 0.8333, 0.2176], ["Ga", 0.5, 0.0, 0.2176], ["Ga", 0.6667, 0.3333, 0.2176], ["Ga", 0.8333, 0.6667, 0.2176], ["Ga", 0.8333, 0.1667, 0.2176], ["N", 0.1667, 0.6667, 0.2311], ["N", 0.3333, 1.0, 0.2311], ["N", 0.1667, 0.1667, 0.2311], ["N", 0.3333, 0.5, 0.2311], ["N", 0.5, 0.8333, 0.2311], ["N", 0.5, 0.3333, 0.2311], ["N", 0.6667, 0.6667, 0.2311], ["N", 0.8333, 1.0, 0.2311], ["N", 0.6667, 0.1667, 0.2311], ["N", 0.8333, 0.5, 0.2311], ["N", 0.0, 0.8333, 0.2311], ["N", 1.0, 0.3333, 0.2311], ["H", 0.3333, 1.0, 0.2524], ["H", 0.1667, 0.1667, 0.2524], ["H", 0.3333, 0.5, 0.2524], ["H", 0.5, 0.8333, 0.2524], ["H", 0.6667, 0.6667, 0.2524], ["H", 0.6667, 0.1667, 0.2524], ["H", 0.8333, 0.5, 0.2524], ["H", 0.0, 0.8333, 0.2524], ["H", 1.0, 0.3333, 0.2524], ["O", 0.783, 0.0867, 0.6267], ["P", 0.5177, 0.3711, 0.6394], ["O", 0.5158, 0.5914, 0.8286], ["O", 0.2916, 0.5961, 0.6306], ["O", 0.8033, 0.7914, 0.8171], ["O", 0.3923, 0.7135, 0.8658], ["O", 0.4223, 0.7471, 0.6878], ["La", 0.0415, 0.4029, 0.9345], ["O", 0.5158, 0.8721, 0.7351], ["P", 0.3995, 0.5329, 0.8056], ["O", 0.8182, 0.9491, 0.7255], ["O", 0.8735, 0.6614, 0.9591], ["La", 0.6264, 0.6055, 0.9368], ["O", 0.3409, 0.6299, 0.7995], ["O", 0.6124, 0.7973, 0.8978], ["O", 0.5012, 0.6395, 0.723], ["O", 0.6296, 0.849, 0.7925], ["La", 0.4546, 0.4089, 0.8644], ["O", 0.2103, 0.9048, 0.7401], ["P", 0.9744, 0.1577, 0.8803], ["O", 0.1698, 0.996, 0.6135], ["O", 0.2854, 0.1419, 0.7655], ["O", 0.2826, 0.1352, 0.714], ["La", 0.7213, 0.0401, 0.7576], ["O", 0.9583, 0.6656, 0.8002], ["P", 0.3623, 0.0974, 0.8656], ["O", 0.955, 0.9979, 0.96], ["O", 0.6603, 0.803, 0.9608], ["O", 0.1299, 0.4543, 0.6695], ["O", 0.5147, 0.2202, 0.864], ["O", 0.8748, 0.7707, 0.7415], ["La", 0.7019, 0.545, 0.8017], ["O", 0.7108, 0.5196, 0.7478], ["O", 0.6759, 0.8211, 0.6233], ["O", 0.103, 0.2652, 0.8978], ["O", 0.7059, 0.917, 0.8417], ["O", 0.071, 0.3759, 0.7166], ["O", 0.0296, 0.4891, 0.6264], ["O", 0.3032, 0.0795, 0.8958], ["O", 0.6969, 0.5441, 0.8576], ["P", 0.15, 0.4673, 0.6361], ["P", 0.1461, 0.3481, 0.6912], ["La", 0.3821, 0.9843, 0.9361], ["O", 0.4234, 0.5554, 0.8997], ["O", 0.2793, 0.665, 0.7304], ["O", 0.7448, 0.34, 0.8157], ["P", 0.8173, 0.6198, 0.7263], ["O", 0.2992, 0.4067, 0.6962], ["La", 0.1658, 0.0605, 0.6615], ["O", 0.8573, 0.1935, 0.8839], ["O", 0.6554, 0.3491, 0.96], ["O", 0.7537, 0.9211, 0.6687], ["O", 0.5934, 0.3917, 0.912], ["O", 0.354, 0.9584, 0.858], ["La", 0.1342, 0.15, 0.8064], ["P", 0.0782, 0.3465, 0.7499], ["O", 0.9368, 0.98, 0.6302], ["O", 0.5385, 0.3024, 0.7905], ["P", 0.9306, 0.9126, 0.7239], ["La", 0.4326, 0.3859, 0.7376], ["O", 0.1953, 0.7673, 0.818], ["La", 0.8117, 0.7913, 0.868], ["O", 0.9859, 0.8067, 0.9154], ["O", 0.0648, 0.2029, 0.6807], ["O", 0.7462, 0.6215, 0.6993], ["O", 0.9214, 0.0138, 0.8959], ["O", 0.5399, 0.9836, 0.9635], ["O", 0.2904, 0.3897, 0.818], ["La", 0.1663, 0.7131, 0.688], ["O", 0.6399, 0.3561, 0.6272], ["P", 0.0654, 0.7885, 0.8186], ["O", 0.0125, 0.1447, 0.8503], ["P", 0.2189, 0.047, 0.7403], ["O", 0.5246, 0.5055, 0.6256], ["O", 0.6001, 0.1687, 0.9202], ["O", 0.1022, 0.9253, 0.8046], ["O", 0.4684, 0.4859, 0.9637], ["O", 0.9504, 0.6102, 0.7228], ["O", 0.0584, 0.017, 0.7431], ["La", 0.1437, 0.1204, 0.9333], ["O", 0.3295, 0.1312, 0.9601], ["O", 0.0567, 0.4552, 0.7646], ["O", 0.1321, 0.8412, 0.9603], ["O", 0.9619, 0.2022, 0.7559], ["O", 0.1536, 0.3014, 0.9584], ["P", 0.6335, 0.2382, 0.7941], ["O", 0.5612, 0.0847, 0.8048], ["La", 0.7831, 0.3568, 0.8668], ["P", 0.7901, 0.9595, 0.6384], ["O", 0.9858, 0.9009, 0.6961], ["O", 0.283, 0.1474, 0.8465], ["O", 0.8175, 0.3962, 0.9186], ["O", 0.3729, 0.7521, 0.9152], ["O", 0.2185, 0.3572, 0.7552], ["P", 0.4338, 0.7328, 0.7201], ["O", 0.3781, 0.2405, 0.63], ["O", 0.3462, 0.853, 0.6124], ["O", 0.0596, 0.6402, 0.9285], ["O", 0.8729, 0.031, 0.7989], ["O", 0.5261, 0.4001, 0.6703], ["P", 0.4502, 0.706, 0.8949], ["O", 0.7012, 0.2389, 0.7661], ["O", 0.4756, 0.5146, 0.7801], ["O", 0.1419, 0.3336, 0.6253], ["O", 0.0119, 0.5081, 0.871], ["O", 0.0165, 0.781, 0.8492], ["La", 0.5858, 0.6668, 0.6726], ["P", 0.0091, 0.7351, 0.9409], ["La", 0.1485, 0.6865, 0.7673], ["O", 0.8559, 0.2152, 0.9609], ["La", 0.7449, 0.0079, 0.9371], ["O", 0.2111, 0.8905, 0.6687], ["P", 0.6648, 0.3231, 0.9286], ["La", 0.4566, 0.8587, 0.8255], ["O", 0.1568, 0.545, 0.9728], ["P", 0.7557, 0.8997, 0.8125], ["La", 0.1554, 0.7143, 0.8802]]}, "structure_after_r2scan": {"lattice_angstrom": [[9.567, 5.524, 0.0], [-9.567, 5.524, 0.0], [0.0, 0.0, 47.731]], "sites_fractional": [["Ga", 0.0033, 0.5001, 0.5869], ["Ga", 0.1935, 0.8568, 0.5922], ["Ga", 0.0146, 0.9964, 0.5918], ["Ga", 0.1664, 0.3355, 0.5854], ["Ga", 0.3347, 0.6896, 0.5923], ["Ga", 0.3242, 0.1597, 0.5907], ["Ga", 0.4962, 0.4994, 0.5863], ["Ga", 0.6726, 0.8319, 0.5844], ["Ga", 0.4868, 0.9855, 0.5874], ["Ga", 0.6579, 0.3284, 0.5883], ["Ga", 0.8348, 0.6641, 0.5805], ["Ga", 0.8286, 0.1538, 0.5888], ["N", 0.1633, 0.669, 0.5752], ["N", 0.3429, 0.0142, 0.5717], ["N", 0.1659, 0.1706, 0.5749], ["N", 0.3331, 0.5079, 0.5754], ["N", 0.5075, 0.8308, 0.5733], ["N", 0.4951, 0.3315, 0.5745], ["N", 0.6664, 0.6616, 0.5732], ["N", 0.8426, 0.9981, 0.5741], ["N", 0.6628, 0.1611, 0.5774], ["N", 0.8311, 0.4929, 0.5757], ["N", 0.0021, 0.8284, 0.575], ["N", 0.9923, 0.3275, 0.5749], ["Ga", 0.1678, 0.6689, 0.5345], ["Ga", 0.334, 0.0019, 0.5328], ["Ga", 0.1671, 0.1665, 0.534], ["Ga", 0.3334, 0.5024, 0.5342], ["Ga", 0.4994, 0.8323, 0.5332], ["Ga", 0.4976, 0.3314, 0.5339], ["Ga", 0.6651, 0.6659, 0.5321], ["Ga", 0.8361, 0.0007, 0.5338], ["Ga", 0.6652, 0.1646, 0.5346], ["Ga", 0.8332, 0.4973, 0.533], ["Ga", 0.0035, 0.8359, 0.5338], ["Ga", 0.9986, 0.3318, 0.5336], ["N", 0.0, 0.5, 0.52], ["N", 0.1667, 0.8333, 0.52], ["N", 0.0, 0.0, 0.52], ["N", 0.1667, 0.3333, 0.52], ["N", 0.3333, 0.6667, 0.52], ["N", 0.3333, 0.1667, 0.52], ["N", 0.5, 0.5, 0.52], ["N", 0.6667, 0.8333, 0.52], ["N", 0.5, 0.0, 0.52], ["N", 0.6667, 0.3333, 0.52], ["N", 0.8333, 0.6667, 0.52], ["N", 0.8333, 0.1667, 0.52], ["Ga", 0.0, 0.5, 0.479], ["Ga", 0.1667, 0.8333, 0.479], ["Ga", 0.0, 0.0, 0.479], ["Ga", 0.1667, 0.3333, 0.479], ["Ga", 0.3333, 0.6667, 0.479], ["Ga", 0.3333, 0.1667, 0.479], ["Ga", 0.5, 0.5, 0.479], ["Ga", 0.6667, 0.8333, 0.479], ["Ga", 0.5, 0.0, 0.479], ["Ga", 0.6667, 0.3333, 0.479], ["Ga", 0.8333, 0.6667, 0.479], ["Ga", 0.8333, 0.1667, 0.479], ["N", 0.1667, 0.6667, 0.4656], ["N", 0.3333, 1.0, 0.4656], ["N", 0.1667, 0.1667, 0.4656], ["N", 0.3333, 0.5, 0.4656], ["N", 0.5, 0.8333, 0.4656], ["N", 0.5, 0.3333, 0.4656], ["N", 0.6667, 0.6667, 0.4656], ["N", 0.8333, 1.0, 0.4656], ["N", 0.6667, 0.1667, 0.4656], ["N", 0.8333, 0.5, 0.4656], ["N", 0.0, 0.8333, 0.4656], ["N", 1.0, 0.3333, 0.4656], ["Ga", 0.1667, 0.6667, 0.4246], ["Ga", 0.3333, 1.0, 0.4246], ["Ga", 0.1667, 0.1667, 0.4246], ["Ga", 0.3333, 0.5, 0.4246], ["Ga", 0.5, 0.8333, 0.4246], ["Ga", 0.5, 0.3333, 0.4246], ["Ga", 0.6667, 0.6667, 0.4246], ["Ga", 0.8333, 1.0, 0.4246], ["Ga", 0.6667, 0.1667, 0.4246], ["Ga", 0.8333, 0.5, 0.4246], ["Ga", 0.0, 0.8333, 0.4246], ["Ga", 1.0, 0.3333, 0.4246], ["N", 0.0, 0.5, 0.4112], ["N", 0.1667, 0.8333, 0.4112], ["N", 0.0, 0.0, 0.4112], ["N", 0.1667, 0.3333, 0.4112], ["N", 0.3333, 0.6667, 0.4112], ["N", 0.3333, 0.1667, 0.4112], ["N", 0.5, 0.5, 0.4112], ["N", 0.6667, 0.8333, 0.4112], ["N", 0.5, 0.0, 0.4112], ["N", 0.6667, 0.3333, 0.4112], ["N", 0.8333, 0.6667, 0.4112], ["N", 0.8333, 0.1667, 0.4112], ["Ga", 0.0, 0.5, 0.3702], ["Ga", 0.1667, 0.8333, 0.3702], ["Ga", 0.0, 0.0, 0.3702], ["Ga", 0.1667, 0.3333, 0.3702], ["Ga", 0.3333, 0.6667, 0.3702], ["Ga", 0.3333, 0.1667, 0.3702], ["Ga", 0.5, 0.5, 0.3702], ["Ga", 0.6667, 0.8333, 0.3702], ["Ga", 0.5, 0.0, 0.3702], ["Ga", 0.6667, 0.3333, 0.3702], ["Ga", 0.8333, 0.6667, 0.3702], ["Ga", 0.8333, 0.1667, 0.3702], ["N", 0.1667, 0.6667, 0.3568], ["N", 0.3333, 1.0, 0.3568], ["N", 0.1667, 0.1667, 0.3568], ["N", 0.3333, 0.5, 0.3568], ["N", 0.5, 0.8333, 0.3568], ["N", 0.5, 0.3333, 0.3568], ["N", 0.6667, 0.6667, 0.3568], ["N", 0.8333, 1.0, 0.3568], ["N", 0.6667, 0.1667, 0.3568], ["N", 0.8333, 0.5, 0.3568], ["N", 0.0, 0.8333, 0.3568], ["N", 1.0, 0.3333, 0.3568], ["H", 0.3333, 1.0, 0.3354], ["H", 0.1667, 0.1667, 0.3354], ["H", 0.3333, 0.5, 0.3354], ["H", 0.5, 0.8333, 0.3354], ["H", 0.6667, 0.6667, 0.3354], ["H", 0.6667, 0.1667, 0.3354], ["H", 0.8333, 0.5, 0.3354], ["H", 0.0, 0.8333, 0.3354], ["H", 1.0, 0.3333, 0.3354], ["Ga", 0.019, 0.5078, 0.002], ["Ga", 0.1638, 0.8407, 0.0019], ["Ga", 0.9905, 0.0033, 0.998], ["Ga", 0.1673, 0.3326, 0.9971], ["Ga", 0.3113, 0.6527, 0.0005], ["Ga", 0.3353, 0.1666, 0.9985], ["Ga", 0.4948, 0.4969, 0.0011], ["Ga", 0.6619, 0.8275, 0.9993], ["Ga", 0.5065, 0.9959, 0.0012], ["Ga", 0.667, 0.3335, 0.9996], ["Ga", 0.8413, 0.6678, 0.0005], ["Ga", 0.8385, 0.178, 0.9994], ["N", 0.1662, 0.6813, 0.0167], ["N", 0.3377, 0.0006, 0.0127], ["N", 0.1659, 0.1642, 0.0121], ["N", 0.3283, 0.4968, 0.0138], ["N", 0.4908, 0.8196, 0.0128], ["N", 0.5007, 0.3321, 0.0133], ["N", 0.671, 0.6635, 0.0126], ["N", 0.8249, 0.002, 0.0129], ["N", 0.6682, 0.1698, 0.0134], ["N", 0.8406, 0.4997, 0.0117], ["N", 0.9969, 0.8393, 0.0133], ["N", 0.0054, 0.3353, 0.0143], ["Ga", 0.1672, 0.6688, 0.0562], ["Ga", 0.3341, 0.0005, 0.0541], ["Ga", 0.1665, 0.1667, 0.0532], ["Ga", 0.3316, 0.4988, 0.0543], ["Ga", 0.4984, 0.8306, 0.0539], ["Ga", 0.4996, 0.3325, 0.0541], ["Ga", 0.6673, 0.6665, 0.054], ["Ga", 0.8324, 0.0007, 0.0537], ["Ga", 0.6676, 0.1675, 0.0542], ["Ga", 0.8344, 0.4997, 0.0539], ["Ga", 0.9995, 0.8349, 0.0544], ["Ga", 0.0012, 0.3327, 0.0545], ["N", 0.0, 0.5, 0.0678], ["N", 0.1667, 0.8333, 0.0678], ["N", 0.0, 0.0, 0.0678], ["N", 0.1667, 0.3333, 0.0678], ["N", 0.3333, 0.6667, 0.0678], ["N", 0.3333, 0.1667, 0.0678], ["N", 0.5, 0.5, 0.0678], ["N", 0.6667, 0.8333, 0.0678], ["N", 0.5, 0.0, 0.0678], ["N", 0.6667, 0.3333, 0.0678], ["N", 0.8333, 0.6667, 0.0678], ["N", 0.8333, 0.1667, 0.0678], ["Ga", 0.0, 0.5, 0.1088], ["Ga", 0.1667, 0.8333, 0.1088], ["Ga", 0.0, 0.0, 0.1088], ["Ga", 0.1667, 0.3333, 0.1088], ["Ga", 0.3333, 0.6667, 0.1088], ["Ga", 0.3333, 0.1667, 0.1088], ["Ga", 0.5, 0.5, 0.1088], ["Ga", 0.6667, 0.8333, 0.1088], ["Ga", 0.5, 0.0, 0.1088], ["Ga", 0.6667, 0.3333, 0.1088], ["Ga", 0.8333, 0.6667, 0.1088], ["Ga", 0.8333, 0.1667, 0.1088], ["N", 0.1667, 0.6667, 0.1222], ["N", 0.3333, 1.0, 0.1222], ["N", 0.1667, 0.1667, 0.1222], ["N", 0.3333, 0.5, 0.1222], ["N", 0.5, 0.8333, 0.1222], ["N", 0.5, 0.3333, 0.1222], ["N", 0.6667, 0.6667, 0.1222], ["N", 0.8333, 1.0, 0.1222], ["N", 0.6667, 0.1667, 0.1222], ["N", 0.8333, 0.5, 0.1222], ["N", 0.0, 0.8333, 0.1222], ["N", 1.0, 0.3333, 0.1222], ["Ga", 0.1667, 0.6667, 0.1632], ["Ga", 0.3333, 1.0, 0.1632], ["Ga", 0.1667, 0.1667, 0.1632], ["Ga", 0.3333, 0.5, 0.1632], ["Ga", 0.5, 0.8333, 0.1632], ["Ga", 0.5, 0.3333, 0.1632], ["Ga", 0.6667, 0.6667, 0.1632], ["Ga", 0.8333, 1.0, 0.1632], ["Ga", 0.6667, 0.1667, 0.1632], ["Ga", 0.8333, 0.5, 0.1632], ["Ga", 0.0, 0.8333, 0.1632], ["Ga", 1.0, 0.3333, 0.1632], ["N", 0.0, 0.5, 0.1766], ["N", 0.1667, 0.8333, 0.1766], ["N", 0.0, 0.0, 0.1766], ["N", 0.1667, 0.3333, 0.1766], ["N", 0.3333, 0.6667, 0.1766], ["N", 0.3333, 0.1667, 0.1766], ["N", 0.5, 0.5, 0.1766], ["N", 0.6667, 0.8333, 0.1766], ["N", 0.5, 0.0, 0.1766], ["N", 0.6667, 0.3333, 0.1766], ["N", 0.8333, 0.6667, 0.1766], ["N", 0.8333, 0.1667, 0.1766], ["Ga", 0.0, 0.5, 0.2176], ["Ga", 0.1667, 0.8333, 0.2176], ["Ga", 0.0, 0.0, 0.2176], ["Ga", 0.1667, 0.3333, 0.2176], ["Ga", 0.3333, 0.6667, 0.2176], ["Ga", 0.3333, 0.1667, 0.2176], ["Ga", 0.5, 0.5, 0.2176], ["Ga", 0.6667, 0.8333, 0.2176], ["Ga", 0.5, 0.0, 0.2176], ["Ga", 0.6667, 0.3333, 0.2176], ["Ga", 0.8333, 0.6667, 0.2176], ["Ga", 0.8333, 0.1667, 0.2176], ["N", 0.1667, 0.6667, 0.2311], ["N", 0.3333, 1.0, 0.2311], ["N", 0.1667, 0.1667, 0.2311], ["N", 0.3333, 0.5, 0.2311], ["N", 0.5, 0.8333, 0.2311], ["N", 0.5, 0.3333, 0.2311], ["N", 0.6667, 0.6667, 0.2311], ["N", 0.8333, 1.0, 0.2311], ["N", 0.6667, 0.1667, 0.2311], ["N", 0.8333, 0.5, 0.2311], ["N", 0.0, 0.8333, 0.2311], ["N", 1.0, 0.3333, 0.2311], ["H", 0.3333, 1.0, 0.2524], ["H", 0.1667, 0.1667, 0.2524], ["H", 0.3333, 0.5, 0.2524], ["H", 0.5, 0.8333, 0.2524], ["H", 0.6667, 0.6667, 0.2524], ["H", 0.6667, 0.1667, 0.2524], ["H", 0.8333, 0.5, 0.2524], ["H", 0.0, 0.8333, 0.2524], ["H", 1.0, 0.3333, 0.2524], ["O", 0.7879, 0.0891, 0.627], ["P", 0.5247, 0.3731, 0.6395], ["O", 0.5372, 0.6175, 0.8277], ["O", 0.3023, 0.6005, 0.6301], ["O", 0.823, 0.8196, 0.8173], ["O", 0.4094, 0.7347, 0.8655], ["O", 0.4346, 0.7542, 0.6885], ["La", 0.0482, 0.4148, 0.9339], ["O", 0.5379, 0.8892, 0.7344], ["P", 0.4192, 0.5587, 0.8051], ["O", 0.8393, 0.9671, 0.7273], ["O", 0.8805, 0.6689, 0.959], ["La", 0.6326, 0.6161, 0.9365], ["O", 0.3601, 0.6565, 0.7998], ["O", 0.6247, 0.8119, 0.8982], ["O", 0.5245, 0.6558, 0.7234], ["O", 0.6488, 0.8781, 0.7931], ["La", 0.4685, 0.431, 0.8627], ["O", 0.2302, 0.9138, 0.7425], ["P", 0.9866, 0.1771, 0.8806], ["O", 0.1745, 0.9977, 0.6137], ["O", 0.307, 0.1555, 0.7657], ["O", 0.2965, 0.1378, 0.7143], ["La", 0.7384, 0.0633, 0.757], ["O", 0.9804, 0.691, 0.8004], ["P", 0.3775, 0.1205, 0.8663], ["O", 0.9603, 0.0063, 0.9603], ["O", 0.666, 0.8129, 0.9611], ["O", 0.1462, 0.4643, 0.6695], ["O", 0.5299, 0.2439, 0.8651], ["O", 0.8843, 0.7789, 0.7419], ["La", 0.7237, 0.5771, 0.8], ["O", 0.7232, 0.5295, 0.7472], ["O", 0.6823, 0.8234, 0.6235], ["O", 0.1146, 0.283, 0.8984], ["O", 0.7239, 0.9434, 0.8422], ["O", 0.097, 0.3958, 0.717], ["O", 0.0397, 0.4959, 0.6268], ["O", 0.3145, 0.0992, 0.8963], ["O", 0.7134, 0.5691, 0.8591], ["P", 0.1602, 0.4738, 0.6361], ["P", 0.1692, 0.363, 0.6916], ["La", 0.3868, 0.9936, 0.9357], ["O", 0.4338, 0.5702, 0.8989], ["O", 0.3034, 0.6788, 0.7326], ["O", 0.7622, 0.3714, 0.8156], ["P", 0.8301, 0.6306, 0.7258], ["O", 0.3228, 0.4261, 0.6966], ["La", 0.175, 0.0592, 0.6623], ["O", 0.8713, 0.2154, 0.8838], ["O", 0.6617, 0.3555, 0.9607], ["O", 0.7604, 0.925, 0.6689], ["O", 0.6015, 0.4025, 0.9131], ["O", 0.3731, 0.9826, 0.8592], ["La", 0.1501, 0.1726, 0.8061], ["P", 0.0979, 0.36, 0.75], ["O", 0.9429, 0.9837, 0.6305], ["O", 0.5563, 0.3317, 0.7902], ["P", 0.9469, 0.9247, 0.7253], ["La", 0.4506, 0.3938, 0.739], ["O", 0.2155, 0.7912, 0.8194], ["La", 0.8302, 0.814, 0.8683], ["O", 0.9931, 0.8245, 0.9164], ["O", 0.0889, 0.2162, 0.6822], ["O", 0.7594, 0.6326, 0.6987], ["O", 0.9305, 0.0336, 0.8968], ["O", 0.5392, 0.9882, 0.9637], ["O", 0.3103, 0.4159, 0.8178], ["La", 0.1779, 0.7148, 0.6905], ["O", 0.6462, 0.3583, 0.6269], ["P", 0.0856, 0.8129, 0.8192], ["O", 0.0277, 0.1617, 0.8511], ["P", 0.2365, 0.0551, 0.7413], ["O", 0.5289, 0.5063, 0.6257], ["O", 0.6085, 0.178, 0.921], ["O", 0.1228, 0.9514, 0.8063], ["O", 0.4762, 0.4952, 0.9636], ["O", 0.9623, 0.62, 0.7226], ["O", 0.0761, 0.023, 0.745], ["La", 0.1489, 0.1308, 0.9334], ["O", 0.3329, 0.1376, 0.9605], ["O", 0.0768, 0.4675, 0.7654], ["O", 0.1376, 0.8504, 0.9609], ["O", 0.9793, 0.2162, 0.7548], ["O", 0.1572, 0.3099, 0.9589], ["P", 0.6501, 0.2659, 0.7945], ["O", 0.5769, 0.1154, 0.8066], ["La", 0.7976, 0.3815, 0.8669], ["P", 0.796, 0.9624, 0.6386], ["O", 0.0016, 0.9129, 0.6976], ["O", 0.2993, 0.1707, 0.847], ["O", 0.8256, 0.4074, 0.9195], ["O", 0.3839, 0.7656, 0.9151], ["O", 0.2355, 0.3663, 0.7565], ["P", 0.4551, 0.7468, 0.7207], ["O", 0.3847, 0.2417, 0.6305], ["O", 0.3496, 0.8549, 0.6124], ["O", 0.0701, 0.6573, 0.9275], ["O", 0.892, 0.0603, 0.7998], ["O", 0.5373, 0.4033, 0.6703], ["P", 0.463, 0.7219, 0.8947], ["O", 0.7156, 0.2598, 0.7668], ["O", 0.4934, 0.541, 0.7793], ["O", 0.1485, 0.3382, 0.6255], ["O", 0.0278, 0.524, 0.8722], ["O", 0.0327, 0.7997, 0.8497], ["La", 0.5916, 0.6688, 0.6725], ["P", 0.0162, 0.7476, 0.9408], ["La", 0.1752, 0.6982, 0.7702], ["O", 0.8597, 0.2212, 0.9613], ["La", 0.7492, 0.0178, 0.937], ["O", 0.2111, 0.8825, 0.6684], ["P", 0.6722, 0.3326, 0.9292], ["La", 0.4805, 0.8899, 0.8265], ["O", 0.1576, 0.5534, 0.9726], ["P", 0.775, 0.928, 0.813], ["La", 0.1734, 0.7313, 0.8794]]}, "definitions": "The barrier for holes is the channel's valence edge less the insulator's, and that for electrons is the insulator's conduction edge less the channel's. By our own rule, the glass's valence edge passes over one filled level for every 20 anions, which in oxides usually puts it 0.2 to 0.7 eV under the highest, and with nitrogen can put it further. Its conduction edge passes over up to as many empty levels that are spread over fewer than ten atoms.", "run_times": ["r²SCAN and HSE06 on the channel's crystal (4 atoms): 11 s on 16 vCPUs (Intel Xeon).", "melt, quench and vibrations of the glass with PET-MAD, 6 runs (102 atoms): 2,076 to 2,611 s each on 4 vCPUs (AMD EPYC).", "r²SCAN relaxation of the glass in the DFT code, 6 runs (102 atoms): 250 to 768 s each on 16 vCPUs (AMD EPYC, Intel Xeon).", "levels of the glass in the DFT code, once with HSE06 and twice with dielectric-dependent PBE0, 6 runs (102 atoms): 249 to 305 s each on 16 vCPUs (AMD EPYC).", "melt and quench of the insulator on the channel with PET-MAD, 10 runs (285 atoms): 824 to 2,531 s each on 16 vCPUs (AMD EPYC, Intel Xeon).", "r²SCAN relaxation of the stack in the DFT code, 10 runs (375 atoms): 431 to 1,050 s each on 16 vCPUs (AMD EPYC, Intel Xeon)."]}